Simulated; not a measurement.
{"formula": "GaAl7O12", "space_group": "R-3", "property": "band gap's change with temperature", "method": {"name": "the non-adiabatic theory of Allen, Heine and Cardona, with r²SCAN's electrons and harmonic phonons from displaced atoms in a supercell, and a learned potential's thermal expansion", "program": "VASP 6.6.1, with our DFT code for the Born charges, the electronic permittivity and the expansion's effect on the gap; UPET 0.3.1 for the learned potentials; phonopy 4.13.0 to test the phonons; and our own scripts for the force constants, the longest polar waves, Fröhlich's estimate and the expansion", "known_error": "In our tests on tetrahedral group IV, III–V and II–VI semiconductors, 12 slopes near 300 K were typically 12% off measurement, mostly too gentle, and 15 zero-point shifts 40% off (most against the values in Miglio et al., arXiv:2011.12765), mostly too large in size, but other crystals may err far more: in LiH the method missed nearly all of the gap's measured fall from 0 to 300 K."}, "notes": ["Each shift, and each change of the cell, is from the static crystal, whose atoms are at rest. A band edge's shift is positive upward in energy. The edges' wave vectors are the ground state's, and a real or warm crystal may order its valleys otherwise. Excitons, spin–orbit coupling and the phonons' anharmonicity are left out.", "The thermal expansion is by the quasi-harmonic approximation to first order, in the learned potential PET-OMAD, on a structure that the potential relaxed and DFT didn't. Its strains are put on the cell that is given, and DFT gives their effect on the gap.", "Such potentials' expansions are typically 10 to 20% off measurement, and sometimes far more, and they often err on which axis expands more.", "The phonons were calculated in one supercell, of 80 atoms and with one wave vector for its electrons, and interpolated to a mesh of 10×10×10, with a correction for longer polar waves.", "A broadening of the levels by 20 meV leaves the polar phonons' part of the slope unsure by about 20%, and usually too steep.", "Fröhlich's binding, αħω, is what the field of the polar phonons alone would give a carrier at its band edge, and is only for comparison. Its mass is the square of the mean of √m over directions and over the edge's bands, a polar phonon's energy from the edge.", "The gap at 300 K is the ground state's gap plus the shift, so it has that gap's error.", "The remaining notes are on the crystal's structure and ground state.", "The gap in r²SCAN is typically 20 to 30% too narrow, by our tests."], "caution": "Some of these results are doubtful; see the notes after them.", "structure": {"cell": {"a": 9.575, "c": 13.056}, "sites": [["Ga", "6c", 0, 0, 0.1435], ["Al", "6c", 0, 0, 0.3511], ["Al", "18f", 0.0017, 0.5011, 0.1475], ["Al", "18f", 0.0024, 0.5004, 0.3514], ["O", "18f", 0.0005, 0.347, 0.7513], ["O", "18f", 0.0025, 0.1565, 0.2523], ["O", "18f", 0.0138, 0.179, 0.5833], ["O", "18f", 0.0139, 0.8276, 0.0815]], "relaxed_in": "r²SCAN", "starting_structure": "an ordered model of a disordered alloy, made by putting other elements into a structure from the Materials Project or the Crystallography Open Database and relaxing it with the learned potential PET-OMat"}, "values": {"slope_at_300_K_meV_per_K": -0.81, "zero_point_shift_meV": -832, "shift_at_300_K_meV": -935, "change_from_0_to_300_K_meV": -103, "band_gap_at_300_K_in_r²SCAN_eV": 5.43, "by_vibrations_at_a_fixed_lattice": {"slope_at_300_K_meV_per_K": -0.57, "zero_point_shift_meV": -709, "shift_at_300_K_meV": -780}, "by_thermal_expansion": {"slope_at_300_K_meV_per_K": -0.24, "zero_point_shift_meV": -123, "shift_at_300_K_meV": -155}, "valence_edge_at_a_fixed_lattice": {"slope_at_300_K_meV_per_K": 0.29, "zero_point_shift_meV": 428, "shift_at_300_K_meV": 464}, "conduction_edge_at_a_fixed_lattice": {"slope_at_300_K_meV_per_K": -0.28, "zero_point_shift_meV": -281, "shift_at_300_K_meV": -317}, "frohlich_coupling": {"hole": 6.4, "electron": 1.7}, "frohlich_binding_meV": {"hole": 662, "electron": 171}, "frohlich_mass_m_e": {"hole": 6.6, "electron": 0.44}, "mean_electronic_permittivity": 3.2, "mean_static_permittivity": 10.2, "mean_polar_phonon_meV": 103, "mean_phonon_meV": 61, "rms_displacement_along_one_axis_pm": {"O": {"0 K": 4.7, "300 K": 5.7}, "Al": {"0 K": 4.1, "300 K": 5.3}, "Ga": {"0 K": 3.3, "300 K": 5.2}}, "volume_change_in_a_learned_potential_percent": {"0 K": 1.0, "300 K": 1.27}, "axes_change_at_300_K_in_a_learned_potential_percent": {"a": 0.39, "c": 0.48}}, "ground_state": {"method": "r²SCAN", "program": "our DFT code", "energy_above_hull_meV_per_atom": 8, "band_gap_eV": 6.36, "magnetic_order": "none"}, "notes_on_the_results": {"notes": ["A second learned potential, PET-MAD, gives its own expansion, likewise of a structure that it relaxed, which moves the gap by −123 meV at 0 K and −156 meV at 300 K, with a slope of −0.242 meV/K.", "Halving that mesh moves the shifts at 0 and 300 K by 18 and 16 meV, and the slope by 0.03 meV/K.", "A hole couples so strongly that it may well trap itself, which this theory leaves out.", "In VASP's runs for the vibrations, the gap between the wave vectors of the ground state's edges is 6.35 eV before any shift."]}, "run_times": {"this_property": ["Our DFT code, r²SCAN single point (40 atoms, 32 k-points): 21 s on 4 vCPUs (AMD EPYC 7R32).", "Our DFT code, r²SCAN single point, 7 runs (40 atoms, 112 k-points): 8 to 11 s each on 16 vCPUs (AMD EPYC), summing to 68 s.", "Our DFT code, r²SCAN DFPT permittivity and Born charges with their ground state (40 atoms, 32 k-points, 32-point k-mesh for the density and further k-points of its own for the field's response): 16 s on 16 vCPUs (AMD EPYC).", "The learned potential PET-OMAD, relaxation, and quasi-harmonic phonons in supercells (40-atom unit cell): 4.3 min on 16 vCPUs (AMD EPYC).", "Our DFT code, r²SCAN single point with band energies, 7 runs (40 atoms, 32 k-points, bands at 29 k-points): 8 to 10 s each on 16 vCPUs (AMD EPYC), summing to 63 s.", "The learned potential PET-MAD, relaxation, and quasi-harmonic phonons in supercells (40-atom unit cell): 4.7 min on 16 vCPUs (AMD EPYC)."]}}